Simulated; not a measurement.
{"formula": "InSb", "space_group": "P6_3mc", "property": "pair of antisites", "of": {"defect": "In and Sb on each other's sites", "charge": 0}, "method": {"name": "r²SCAN+rVV10 supercell, relaxed in a fixed cell", "program": "dft", "known_error": "It wasn't checked against measurement; in our tests larger cells changed it by up to 0.52 eV, and may change it by more where the two atoms aren't neighbours or leave their sites."}, "notes": ["Two nearby atoms of unlike elements, from among In and Sb, were exchanged in a supercell of 72 atoms that repeats every 13.8 Å, and all atoms were relaxed in the fixed cell.", "Only the neutral defect was calculated, though in a crystal with a gap a charged one may cost less.", "The values leave out spin–orbit coupling.", "The remaining notes are on the crystal's structure and ground state.", "A real form can lie above another if it is made at high pressure or temperature. DFT can also misrank two forms, as r²SCAN puts rutile above anatase, and hcp Co above bcc.", "With spin–orbit coupling a gap in r²SCAN+rVV10 is usually too narrow, so it needn't be nearer the real one than the gap without."], "caution": "The crystal's structure or ground state is in some doubt; see the notes after the results.", "values": {"energy_to_exchange_two_nearby_atoms_eV": 1.79}, "structure": {"cell": {"a": 4.597, "c": 7.575}, "sites": [["In", "2b", "1/3", "2/3", 0], ["Sb", "2b", "1/3", "2/3", 0.3737]], "relaxed_in": "r²SCAN+rVV10", "starting_structure": "a calculated one from the Materials Project"}, "ground_state": {"method": "r²SCAN+rVV10", "program": "dft", "energy_above_hull_meV_per_atom": 9, "magnetic_order": "none"}, "notes_on_the_results": {"notes": ["The pair is In–Sb (2.82 Å), whose exchange takes 1.79 eV.", "The mean distance to the atoms that were nearest to each site goes from 2.82 to 2.87 Å with Sb on In's site (3 Sb and 1 In) and from 2.82 to 2.78 Å with In on Sb's site (1 Sb and 3 In).", "The crystal's gap in r²SCAN+rVV10 is 0.13 eV, and the swap leaves no level deep in it, and no free electrons or holes.", "A learned potential (PET-OMat) gave DFT its first guess, and found no other low minimum by pushing the atoms around this pair, leaving aside any in which it goes back.", "The remaining notes are on the crystal's structure and ground state.", "The crystal lies 9 meV per atom above another structure of this formula, a measured one (COD 9008853) in space group F-43m.", "In r²SCAN+rVV10, a gap as narrow as this crystal's is often half the real one, or less."]}, "run_times": {"this_property": ["The learned potential PET-OMat, relaxations of a supercell with an antisite pair (72 atoms, 1 defect position): 35 s on 16 vCPUs (AMD EPYC).", "r²SCAN+rVV10 relaxation in a fixed cell, 2 runs (72 atoms, 2×2×2 k-mesh): 86 s (4 steps) and 90 s (5 steps) on 16 vCPUs (AMD EPYC).", "r²SCAN+rVV10 single point, 3 runs (72 atoms): from 94 s (2×2×2 k-mesh, spin-polarised) to 2.0 min (3×3×3 k-mesh) on 16 vCPUs (AMD EPYC), summing to 5.2 min.", "r²SCAN+rVV10 single point, 2 runs (4 atoms): 6 s (144 k-points) and 8 s (486 k-points) on 4 vCPUs (AMD EPYC).", "Together these used 2.3 vCPU-hours.", "Its runs, timed or not, include those on the perfect crystal."]}}